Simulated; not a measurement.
{"series": "ZrO2 with n uncompensated anion vacancies, in a cell of 32 formula units, as a (001) film at 0% strain", "what_changes": "the number n", "about": "These values are gathered from the members' own records, and the series may have further members that aren't given here. A pair of members is compared in the methods that have both. The methods disagree on it if two put it in opposite orders, each by more than any stated margin, and it's otherwise too close to tell if one is within that margin. Signs are counted likewise. A percentage is null where the mean size is within the margin. Agreement between methods doesn't show that they're right.", "quantities": [{"quantity": "the monoclinic (P2₁/c) phase's energy over that of the polar phase in the film's named orientation, in meV per formula unit", "methods_and_checks": ["DFT, from structures that the learned potential PET-MAD proposed. Each semilocal functional has its own relaxations, and any other method is a single point on those of r²SCAN+rVV10. A film is a bulk cell, strained from its own composition's stress-free polar phase. This phase takes its lowest orientation on that plane in r²SCAN+rVV10, while the polar one that it's set against isn't turned. The other methods mostly keep that orientation, which needn't be their lowest. The nearest checks against measurements follow, for r²SCAN+rVV10. The tetragonal phase's energy over the monoclinic's at 0 K, against the heats of that change in hot HfO2 and ZrO2: 28% too high on 2 values (mark 30%); the change is 98% off. This missed our marks. Whether the dopants with which one lab found a high remanent polarisation (Y, La, Sr, Ba, Nd, Sm and Er) favour polar over monoclinic HfO2, at 6.25%, more than those with a low one (Al, Ga, In, Mg, Co and Ni): 42 of 42 pairs go the right way. This met our marks. The order within either group wasn't tested. Which way HfO2's phases move with more Y, Sr, Ba, Mg or Ce, against experiment: 5 of 6 go the right way. This met our marks. The wrong one is Mg's."], "members": [{"member": "n = 0 (Zr32O64)", "r²SCAN+rVV10": -30.3, "r²SCAN": -43.7, "PBEsol": -47.5, "LDA": -35.6, "HSE06": -52.7, "RPA@r²SCAN": -34.1}, {"member": "n = 1 (Zr32O63)", "r²SCAN+rVV10": -25.1, "r²SCAN": -38.4, "PBEsol": -42.0, "LDA": -29.9, "HSE06": -48.6}, {"member": "n = 2 (Zr32O62)", "r²SCAN+rVV10": -23.5, "r²SCAN": -37.0, "PBEsol": -39.0, "LDA": -28.1, "HSE06": -46.9}], "agreement": {"margin": 2.0, "all methods": {"on_each_member's_sign": {"agree": 3, "disagree": 0}, "on_each_pair's_order": {"agree": 2, "disagree": 0, "too_close_to_tell": 1}}, "r²SCAN against r²SCAN+rVV10": {"on_each_member's_sign": {"agree": 3, "disagree": 0}, "on_each_pair's_order": {"agree": 2, "disagree": 0, "too_close_to_tell": 1}, "mean_difference": -13.4, "mean_absolute_difference_as_percent_of_the_mean_size": 51.0, "mean_absolute_difference_in_changes_between_members_as_percent_of_their_mean_size": 2.9}, "PBEsol against r²SCAN+rVV10": {"on_each_member's_sign": {"agree": 3, "disagree": 0}, "on_each_pair's_order": {"agree": 2, "disagree": 0, "too_close_to_tell": 1}, "mean_difference": -16.5, "mean_absolute_difference_as_percent_of_the_mean_size": 62.9, "mean_absolute_difference_in_changes_between_members_as_percent_of_their_mean_size": 25.0}, "LDA against r²SCAN+rVV10": {"on_each_member's_sign": {"agree": 3, "disagree": 0}, "on_each_pair's_order": {"agree": 2, "disagree": 0, "too_close_to_tell": 1}, "mean_difference": -4.9, "mean_absolute_difference_as_percent_of_the_mean_size": 18.6, "mean_absolute_difference_in_changes_between_members_as_percent_of_their_mean_size": 10.3}, "HSE06 against r²SCAN+rVV10": {"on_each_member's_sign": {"agree": 3, "disagree": 0}, "on_each_pair's_order": {"agree": 2, "disagree": 0, "too_close_to_tell": 1}, "mean_difference": -23.1, "mean_absolute_difference_as_percent_of_the_mean_size": 87.8, "mean_absolute_difference_in_changes_between_members_as_percent_of_their_mean_size": 16.2}}}, {"quantity": "the tetragonal (P4₂/nmc) phase's energy over that of the polar phase in the film's named orientation, in meV per formula unit", "methods_and_checks": ["DFT, from structures that the learned potential PET-MAD proposed. Each semilocal functional has its own relaxations, and any other method is a single point on those of r²SCAN+rVV10. A film is a bulk cell, strained from its own composition's stress-free polar phase. This phase takes its lowest orientation on that plane in r²SCAN+rVV10, while the polar one that it's set against isn't turned. The other methods mostly keep that orientation, which needn't be their lowest. The nearest checks against measurements follow, for r²SCAN+rVV10. The tetragonal phase's energy over the monoclinic's at 0 K, against the heats of that change in hot HfO2 and ZrO2: 28% too high on 2 values (mark 30%); the change is 98% off. This missed our marks. Whether the dopants with which one lab found a high remanent polarisation (Y, La, Sr, Ba, Nd, Sm and Er) favour polar over monoclinic HfO2, at 6.25%, more than those with a low one (Al, Ga, In, Mg, Co and Ni): 42 of 42 pairs go the right way. This met our marks. The order within either group wasn't tested. Which way HfO2's phases move with more Y, Sr, Ba, Mg or Ce, against experiment: 5 of 6 go the right way. This met our marks. The wrong one is Mg's."], "members": [{"member": "n = 0 (Zr32O64)", "r²SCAN+rVV10": 32.5, "r²SCAN": 34.5, "PBEsol": 32.9, "LDA": 22.7, "HSE06": 37.0, "RPA@r²SCAN": 35.2}, {"member": "n = 1 (Zr32O63)", "r²SCAN+rVV10": 30.2, "r²SCAN": 32.1, "PBEsol": 31.5, "LDA": 21.4, "HSE06": 34.5}, {"member": "n = 2 (Zr32O62)", "r²SCAN+rVV10": 25.6, "r²SCAN": 27.5, "PBEsol": 28.4, "LDA": 17.9, "HSE06": 29.9}], "agreement": {"margin": 2.0, "all methods": {"on_each_member's_sign": {"agree": 3, "disagree": 0}, "on_each_pair's_order": {"agree": 2, "disagree": 0, "too_close_to_tell": 1}}, "r²SCAN against r²SCAN+rVV10": {"on_each_member's_sign": {"agree": 3, "disagree": 0}, "on_each_pair's_order": {"agree": 3, "disagree": 0}, "mean_difference": 1.93, "mean_absolute_difference_as_percent_of_the_mean_size": 6.6, "mean_absolute_difference_in_changes_between_members_as_percent_of_their_mean_size": 1.4}, "PBEsol against r²SCAN+rVV10": {"on_each_member's_sign": {"agree": 3, "disagree": 0}, "on_each_pair's_order": {"agree": 2, "disagree": 0, "too_close_to_tell": 1}, "mean_difference": 1.5, "mean_absolute_difference_as_percent_of_the_mean_size": 5.1, "mean_absolute_difference_in_changes_between_members_as_percent_of_their_mean_size": 34.8}, "LDA against r²SCAN+rVV10": {"on_each_member's_sign": {"agree": 3, "disagree": 0}, "on_each_pair's_order": {"agree": 2, "disagree": 0, "too_close_to_tell": 1}, "mean_difference": -8.77, "mean_absolute_difference_as_percent_of_the_mean_size": 29.8, "mean_absolute_difference_in_changes_between_members_as_percent_of_their_mean_size": 30.4}, "HSE06 against r²SCAN+rVV10": {"on_each_member's_sign": {"agree": 3, "disagree": 0}, "on_each_pair's_order": {"agree": 3, "disagree": 0}, "mean_difference": 4.37, "mean_absolute_difference_as_percent_of_the_mean_size": 14.8, "mean_absolute_difference_in_changes_between_members_as_percent_of_their_mean_size": 2.9}}}, {"quantity": "the best-oriented polar phase's energy over that of the polar phase in the film's named orientation, in meV per formula unit", "methods_and_checks": ["DFT, from structures that the learned potential PET-MAD proposed. Each semilocal functional has its own relaxations, and any other method is a single point on those of r²SCAN+rVV10. A film is a bulk cell, strained from its own composition's stress-free polar phase. This phase takes its lowest orientation on that plane in r²SCAN+rVV10, while the polar one that it's set against isn't turned. The other methods mostly keep that orientation, which needn't be their lowest. The nearest checks against measurements follow, for r²SCAN+rVV10. The tetragonal phase's energy over the monoclinic's at 0 K, against the heats of that change in hot HfO2 and ZrO2: 28% too high on 2 values (mark 30%); the change is 98% off. This missed our marks. Whether the dopants with which one lab found a high remanent polarisation (Y, La, Sr, Ba, Nd, Sm and Er) favour polar over monoclinic HfO2, at 6.25%, more than those with a low one (Al, Ga, In, Mg, Co and Ni): 42 of 42 pairs go the right way. This met our marks. The order within either group wasn't tested. Which way HfO2's phases move with more Y, Sr, Ba, Mg or Ce, against experiment: 5 of 6 go the right way. This met our marks. The wrong one is Mg's."], "members": [{"member": "n = 0 (Zr32O64)", "r²SCAN+rVV10": 0.0, "r²SCAN": 0.0, "PBEsol": 0.0, "LDA": 0.0, "HSE06": 0.0, "RPA@r²SCAN": 0.0}, {"member": "n = 1 (Zr32O63)", "r²SCAN+rVV10": 0.0, "r²SCAN": 0.0, "PBEsol": 0.0, "LDA": 0.0, "HSE06": 0.0}, {"member": "n = 2 (Zr32O62)", "r²SCAN+rVV10": 0.0, "r²SCAN": 0.0, "PBEsol": 0.0, "LDA": 0.1, "HSE06": 0.0}], "agreement": {"margin": 2.0, "all methods": {"on_each_member's_sign": {"agree": 0, "disagree": 0, "too_close_to_tell": 3}, "on_each_pair's_order": {"agree": 0, "disagree": 0, "too_close_to_tell": 3}}, "r²SCAN against r²SCAN+rVV10": {"on_each_member's_sign": {"agree": 0, "disagree": 0, "too_close_to_tell": 3}, "on_each_pair's_order": {"agree": 0, "disagree": 0, "too_close_to_tell": 3}, "mean_difference": 0.0, "mean_absolute_difference_as_percent_of_the_mean_size": null, "mean_absolute_difference_in_changes_between_members_as_percent_of_their_mean_size": null}, "PBEsol against r²SCAN+rVV10": {"on_each_member's_sign": {"agree": 0, "disagree": 0, "too_close_to_tell": 3}, "on_each_pair's_order": {"agree": 0, "disagree": 0, "too_close_to_tell": 3}, "mean_difference": 0.0, "mean_absolute_difference_as_percent_of_the_mean_size": null, "mean_absolute_difference_in_changes_between_members_as_percent_of_their_mean_size": null}, "LDA against r²SCAN+rVV10": {"on_each_member's_sign": {"agree": 0, "disagree": 0, "too_close_to_tell": 3}, "on_each_pair's_order": {"agree": 0, "disagree": 0, "too_close_to_tell": 3}, "mean_difference": 0.0333, "mean_absolute_difference_as_percent_of_the_mean_size": null, "mean_absolute_difference_in_changes_between_members_as_percent_of_their_mean_size": null}, "HSE06 against r²SCAN+rVV10": {"on_each_member's_sign": {"agree": 0, "disagree": 0, "too_close_to_tell": 3}, "on_each_pair's_order": {"agree": 0, "disagree": 0, "too_close_to_tell": 3}, "mean_difference": 0.0, "mean_absolute_difference_as_percent_of_the_mean_size": null, "mean_absolute_difference_in_changes_between_members_as_percent_of_their_mean_size": null}}}, {"quantity": "the polar phase's gap, in eV", "methods_and_checks": ["DFT, from structures that the learned potential PET-MAD proposed. Each semilocal functional has its own relaxations, and any other method is a single point on those of r²SCAN+rVV10. A film is a bulk cell, strained from its own composition's stress-free polar phase. The gap counts a defect's level. The nearest checks against measurements follow. The HSE06 gap, against a film of Hf0.5Zr0.5O2: 6% too high on 1 value (mark 10%). This met our marks."], "members": [{"member": "n = 0 (Zr32O64)", "r²SCAN+rVV10": 4.4, "r²SCAN": 4.4, "PBEsol": 3.87, "LDA": 3.9, "HSE06": 5.52, "G₀W₀@r²SCAN": 5.76}, {"member": "n = 1 (Zr32O63)", "r²SCAN+rVV10": 1.69, "r²SCAN": 1.67, "PBEsol": 1.35, "LDA": 1.32, "HSE06": 2.32}, {"member": "n = 2 (Zr32O62)", "r²SCAN+rVV10": 1.6, "r²SCAN": 1.58, "PBEsol": 1.28, "LDA": 1.25, "HSE06": 2.22}], "agreement": {"margin": 0.03, "all methods": {"on_each_member's_sign": {"agree": 3, "disagree": 0}, "on_each_pair's_order": {"agree": 3, "disagree": 0}}, "r²SCAN against r²SCAN+rVV10": {"on_each_member's_sign": {"agree": 3, "disagree": 0}, "on_each_pair's_order": {"agree": 3, "disagree": 0}, "mean_difference": -0.0133, "mean_absolute_difference_as_percent_of_the_mean_size": 0.5, "mean_absolute_difference_in_changes_between_members_as_percent_of_their_mean_size": 0.7}, "PBEsol against r²SCAN+rVV10": {"on_each_member's_sign": {"agree": 3, "disagree": 0}, "on_each_pair's_order": {"agree": 3, "disagree": 0}, "mean_difference": -0.397, "mean_absolute_difference_as_percent_of_the_mean_size": 15.5, "mean_absolute_difference_in_changes_between_members_as_percent_of_their_mean_size": 7.5}, "LDA against r²SCAN+rVV10": {"on_each_member's_sign": {"agree": 3, "disagree": 0}, "on_each_pair's_order": {"agree": 3, "disagree": 0}, "mean_difference": -0.407, "mean_absolute_difference_as_percent_of_the_mean_size": 15.9, "mean_absolute_difference_in_changes_between_members_as_percent_of_their_mean_size": 5.4}, "HSE06 against r²SCAN+rVV10": {"on_each_member's_sign": {"agree": 3, "disagree": 0}, "on_each_pair's_order": {"agree": 3, "disagree": 0}, "mean_difference": 0.79, "mean_absolute_difference_as_percent_of_the_mean_size": 30.8, "mean_absolute_difference_in_changes_between_members_as_percent_of_their_mean_size": 17.9}}}, {"quantity": "the barrier to uniform reversal by the tetragonal structure, in meV per formula unit", "methods_and_checks": ["DFT, from structures that the learned potential PET-MAD proposed. Each semilocal functional has its own relaxations, and any other method is a single point on those of r²SCAN+rVV10. A film is a bulk cell, strained from its own composition's stress-free polar phase. A barrier is its top over the starting state, so it leaves out the larger climb from any lower structure on the way. Barriers have no measured values. The nearest checks against measurements follow, for r²SCAN+rVV10. The steepest slope of a uniform reversal's energy against its polarisation, on the route where it's least, against the coercive fields along c of (111) HfO2 films with Ce, Y or Zr: 7.7 times as large on 5 values (mark 50%). This missed our marks. Films switch by nuclei and moving walls."], "members": [{"member": "n = 0 (Zr32O64)", "r²SCAN+rVV10": 44.1, "r²SCAN": 42.4, "PBEsol": 43.7, "LDA": 42.1, "HSE06": 42.5, "RPA@r²SCAN": 48.1}, {"member": "n = 1 (Zr32O63)", "r²SCAN+rVV10": 43.1, "r²SCAN": 41.2, "PBEsol": 43.4, "LDA": 42.0, "HSE06": 41.2}, {"member": "n = 2 (Zr32O62)", "r²SCAN+rVV10": 45.4, "r²SCAN": 43.4, "PBEsol": 46.6, "LDA": 45.4, "HSE06": 42.7}], "agreement": {"margin": 2.0, "all methods": {"on_each_member's_sign": {"agree": 3, "disagree": 0}, "on_each_pair's_order": {"agree": 0, "disagree": 0, "too_close_to_tell": 3}}, "r²SCAN against r²SCAN+rVV10": {"on_each_member's_sign": {"agree": 3, "disagree": 0}, "on_each_pair's_order": {"agree": 1, "disagree": 0, "too_close_to_tell": 2}, "mean_difference": -1.87, "mean_absolute_difference_as_percent_of_the_mean_size": 4.2, "mean_absolute_difference_in_changes_between_members_as_percent_of_their_mean_size": null}, "PBEsol against r²SCAN+rVV10": {"on_each_member's_sign": {"agree": 3, "disagree": 0}, "on_each_pair's_order": {"agree": 1, "disagree": 0, "too_close_to_tell": 2}, "mean_difference": 0.367, "mean_absolute_difference_as_percent_of_the_mean_size": 1.4, "mean_absolute_difference_in_changes_between_members_as_percent_of_their_mean_size": null}, "LDA against r²SCAN+rVV10": {"on_each_member's_sign": {"agree": 3, "disagree": 0}, "on_each_pair's_order": {"agree": 1, "disagree": 0, "too_close_to_tell": 2}, "mean_difference": -1.03, "mean_absolute_difference_as_percent_of_the_mean_size": 2.3, "mean_absolute_difference_in_changes_between_members_as_percent_of_their_mean_size": null}, "HSE06 against r²SCAN+rVV10": {"on_each_member's_sign": {"agree": 3, "disagree": 0}, "on_each_pair's_order": {"agree": 0, "disagree": 0, "too_close_to_tell": 3}, "mean_difference": -2.07, "mean_absolute_difference_as_percent_of_the_mean_size": 4.7, "mean_absolute_difference_in_changes_between_members_as_percent_of_their_mean_size": null}}}, {"quantity": "the barrier to uniform reversal across the cation planes, in meV per formula unit", "methods_and_checks": ["DFT, from structures that the learned potential PET-MAD proposed. Each semilocal functional has its own relaxations, and any other method is a single point on those of r²SCAN+rVV10. A film is a bulk cell, strained from its own composition's stress-free polar phase. A barrier is its top over the starting state, so it leaves out the larger climb from any lower structure on the way. Barriers have no measured values. The nearest checks against measurements follow, for r²SCAN+rVV10. The steepest slope of a uniform reversal's energy against its polarisation, on the route where it's least, against the coercive fields along c of (111) HfO2 films with Ce, Y or Zr: 7.7 times as large on 5 values (mark 50%). This missed our marks. Films switch by nuclei and moving walls."], "members": [{"member": "n = 0 (Zr32O64)", "r²SCAN+rVV10": 131.6, "r²SCAN": 145.5, "PBEsol": 137.2, "LDA": 133.0, "HSE06": 166.8, "RPA@r²SCAN": 146.4}, {"member": "n = 1 (Zr32O63)", "r²SCAN+rVV10": 121.4, "r²SCAN": 136.5, "PBEsol": 126.0, "LDA": 118.9, "HSE06": 157.7}, {"member": "n = 2 (Zr32O62)", "r²SCAN+rVV10": 110.8, "r²SCAN": 126.9, "PBEsol": 114.3, "LDA": 104.7, "HSE06": 147.9}], "agreement": {"margin": 2.0, "all methods": {"on_each_member's_sign": {"agree": 3, "disagree": 0}, "on_each_pair's_order": {"agree": 3, "disagree": 0}}, "r²SCAN against r²SCAN+rVV10": {"on_each_member's_sign": {"agree": 3, "disagree": 0}, "on_each_pair's_order": {"agree": 3, "disagree": 0}, "mean_difference": 15.0, "mean_absolute_difference_as_percent_of_the_mean_size": 12.4, "mean_absolute_difference_in_changes_between_members_as_percent_of_their_mean_size": 10.6}, "PBEsol against r²SCAN+rVV10": {"on_each_member's_sign": {"agree": 3, "disagree": 0}, "on_each_pair's_order": {"agree": 3, "disagree": 0}, "mean_difference": 4.57, "mean_absolute_difference_as_percent_of_the_mean_size": 3.8, "mean_absolute_difference_in_changes_between_members_as_percent_of_their_mean_size": 10.1}, "LDA against r²SCAN+rVV10": {"on_each_member's_sign": {"agree": 3, "disagree": 0}, "on_each_pair's_order": {"agree": 3, "disagree": 0}, "mean_difference": -2.4, "mean_absolute_difference_as_percent_of_the_mean_size": 2.7, "mean_absolute_difference_in_changes_between_members_as_percent_of_their_mean_size": 36.1}, "HSE06 against r²SCAN+rVV10": {"on_each_member's_sign": {"agree": 3, "disagree": 0}, "on_each_pair's_order": {"agree": 3, "disagree": 0}, "mean_difference": 36.2, "mean_absolute_difference_as_percent_of_the_mean_size": 29.9, "mean_absolute_difference_in_changes_between_members_as_percent_of_their_mean_size": 9.1}}}, {"quantity": "the barrier on the lowest free path found, in meV per formula unit", "methods_and_checks": ["DFT, from structures that the learned potential PET-MAD proposed. Each semilocal functional has its own relaxations, and any other method is a single point on those of r²SCAN+rVV10. A film is a bulk cell, strained from its own composition's stress-free polar phase. A barrier is its top over the starting state, so it leaves out the larger climb from any lower structure on the way. On a free path the rows of atoms needn't reverse in step, so its barrier depends on the cell's size. The main method is r²SCAN+rVV10. The other methods have only the saddle that is highest in the main one. Barriers have no measured values. The nearest checks against measurements follow, for r²SCAN+rVV10. The steepest slope of a uniform reversal's energy against its polarisation, on the route where it's least, against the coercive fields along c of (111) HfO2 films with Ce, Y or Zr: 7.7 times as large on 5 values (mark 50%). This missed our marks. Films switch by nuclei and moving walls."], "members": [{"member": "n = 0 (Zr32O64)", "r²SCAN+rVV10": 33.6, "r²SCAN": 34.6, "PBEsol": 30.7, "LDA": 32.9, "HSE06": 37.9}, {"member": "n = 1 (Zr32O63)", "r²SCAN+rVV10": 33.8, "r²SCAN": 34.8, "PBEsol": 30.8, "LDA": 32.8, "HSE06": 38.1}, {"member": "n = 2 (Zr32O62)", "r²SCAN+rVV10": 35.2, "r²SCAN": 36.7, "PBEsol": 32.7, "LDA": 34.4, "HSE06": 40.4}], "agreement": {"margin": 2.0, "all methods": {"on_each_member's_sign": {"agree": 3, "disagree": 0}, "on_each_pair's_order": {"agree": 0, "disagree": 0, "too_close_to_tell": 3}}, "r²SCAN against r²SCAN+rVV10": {"on_each_member's_sign": {"agree": 3, "disagree": 0}, "on_each_pair's_order": {"agree": 0, "disagree": 0, "too_close_to_tell": 3}, "mean_difference": 1.17, "mean_absolute_difference_as_percent_of_the_mean_size": 3.4, "mean_absolute_difference_in_changes_between_members_as_percent_of_their_mean_size": null}, "PBEsol against r²SCAN+rVV10": {"on_each_member's_sign": {"agree": 3, "disagree": 0}, "on_each_pair's_order": {"agree": 0, "disagree": 0, "too_close_to_tell": 3}, "mean_difference": -2.8, "mean_absolute_difference_as_percent_of_the_mean_size": 8.2, "mean_absolute_difference_in_changes_between_members_as_percent_of_their_mean_size": null}, "LDA against r²SCAN+rVV10": {"on_each_member's_sign": {"agree": 3, "disagree": 0}, "on_each_pair's_order": {"agree": 0, "disagree": 0, "too_close_to_tell": 3}, "mean_difference": -0.833, "mean_absolute_difference_as_percent_of_the_mean_size": 2.4, "mean_absolute_difference_in_changes_between_members_as_percent_of_their_mean_size": null}, "HSE06 against r²SCAN+rVV10": {"on_each_member's_sign": {"agree": 3, "disagree": 0}, "on_each_pair's_order": {"agree": 0, "disagree": 0, "too_close_to_tell": 3}, "mean_difference": 4.6, "mean_absolute_difference_as_percent_of_the_mean_size": 13.5, "mean_absolute_difference_in_changes_between_members_as_percent_of_their_mean_size": null}}}, {"quantity": "the polarisation that reverses by the tetragonal structure, in μC/cm²", "methods_and_checks": ["DFT, from structures that the learned potential PET-MAD proposed. Each semilocal functional has its own relaxations, and any other method is a single point on those of r²SCAN+rVV10. A film is a bulk cell, strained from its own composition's stress-free polar phase. The nearest checks against measurements follow, for r²SCAN+rVV10. The polarisation by the tetragonal route, against spontaneous ones inferred from Y-doped HfO2 films: 12% off on 3 values (mark 20%). This met our marks. That polarisation, against √3 times the remanent one of (111) HfO2 films with Ce, Y or Zr: 2.1 times as large on 5 values (mark 20%); the changes are 46% off; 2 of 2 go the right way. This missed our marks. A remanent value counts only the part of a film that is polar and switches."], "members": [{"member": "n = 0 (Zr32O64)", "r²SCAN+rVV10": 53.7, "r²SCAN": 51.7, "PBEsol": 54.5, "LDA": 56.4}, {"member": "n = 1 (Zr32O63)", "r²SCAN+rVV10": 54.7, "r²SCAN": 52.4, "PBEsol": 55.4, "LDA": 57.6}, {"member": "n = 2 (Zr32O62)", "r²SCAN+rVV10": 55.7, "r²SCAN": 53.7, "PBEsol": 56.8, "LDA": 58.9}], "agreement": {"margin": 0.3, "all methods": {"on_each_member's_sign": {"agree": 3, "disagree": 0}, "on_each_pair's_order": {"agree": 3, "disagree": 0}}, "r²SCAN against r²SCAN+rVV10": {"on_each_member's_sign": {"agree": 3, "disagree": 0}, "on_each_pair's_order": {"agree": 3, "disagree": 0}, "mean_difference": -2.1, "mean_absolute_difference_as_percent_of_the_mean_size": 3.8, "mean_absolute_difference_in_changes_between_members_as_percent_of_their_mean_size": 15.0}, "PBEsol against r²SCAN+rVV10": {"on_each_member's_sign": {"agree": 3, "disagree": 0}, "on_each_pair's_order": {"agree": 3, "disagree": 0}, "mean_difference": 0.867, "mean_absolute_difference_as_percent_of_the_mean_size": 1.6, "mean_absolute_difference_in_changes_between_members_as_percent_of_their_mean_size": 20.0}, "LDA against r²SCAN+rVV10": {"on_each_member's_sign": {"agree": 3, "disagree": 0}, "on_each_pair's_order": {"agree": 3, "disagree": 0}, "mean_difference": 2.93, "mean_absolute_difference_as_percent_of_the_mean_size": 5.4, "mean_absolute_difference_in_changes_between_members_as_percent_of_their_mean_size": 25.0}}}, {"quantity": "the polarisation that reverses across the cation planes, in μC/cm²", "methods_and_checks": ["DFT, from structures that the learned potential PET-MAD proposed. Each semilocal functional has its own relaxations, and any other method is a single point on those of r²SCAN+rVV10. A film is a bulk cell, strained from its own composition's stress-free polar phase. The nearest checks against measurements follow, for r²SCAN+rVV10. The polarisation by the tetragonal route, against spontaneous ones inferred from Y-doped HfO2 films: 12% off on 3 values (mark 20%). This met our marks. That polarisation, against √3 times the remanent one of (111) HfO2 films with Ce, Y or Zr: 2.1 times as large on 5 values (mark 20%); the changes are 46% off; 2 of 2 go the right way. This missed our marks. A remanent value counts only the part of a film that is polar and switches."], "members": [{"member": "n = 0 (Zr32O64)", "r²SCAN+rVV10": 66.4, "r²SCAN": 67.8, "PBEsol": 66.2, "LDA": 66.1}, {"member": "n = 1 (Zr32O63)", "r²SCAN+rVV10": 65.4, "r²SCAN": 67.1, "PBEsol": 65.3, "LDA": 64.9}, {"member": "n = 2 (Zr32O62)", "r²SCAN+rVV10": 64.4, "r²SCAN": 66.0, "PBEsol": 64.0, "LDA": 63.6}], "agreement": {"margin": 0.3, "all methods": {"on_each_member's_sign": {"agree": 3, "disagree": 0}, "on_each_pair's_order": {"agree": 3, "disagree": 0}}, "r²SCAN against r²SCAN+rVV10": {"on_each_member's_sign": {"agree": 3, "disagree": 0}, "on_each_pair's_order": {"agree": 3, "disagree": 0}, "mean_difference": 1.57, "mean_absolute_difference_as_percent_of_the_mean_size": 2.4, "mean_absolute_difference_in_changes_between_members_as_percent_of_their_mean_size": 15.0}, "PBEsol against r²SCAN+rVV10": {"on_each_member's_sign": {"agree": 3, "disagree": 0}, "on_each_pair's_order": {"agree": 3, "disagree": 0}, "mean_difference": -0.233, "mean_absolute_difference_as_percent_of_the_mean_size": 0.4, "mean_absolute_difference_in_changes_between_members_as_percent_of_their_mean_size": 15.0}, "LDA against r²SCAN+rVV10": {"on_each_member's_sign": {"agree": 3, "disagree": 0}, "on_each_pair's_order": {"agree": 3, "disagree": 0}, "mean_difference": -0.533, "mean_absolute_difference_as_percent_of_the_mean_size": 0.8, "mean_absolute_difference_in_changes_between_members_as_percent_of_their_mean_size": 25.0}}}]}